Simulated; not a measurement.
{"formula": "HgP2", "space_group": "R3m", "property": "surface energy and band edges", "of": {"face": "(0 0 0 1)", "terminations": ["Hg, with P at 3.15 Å beneath it as cut", "P, with P at 1.23 Å and Hg at 4.38 Å beneath it as cut"]}, "method": {"name": "r²SCAN+rVV10 on a slab, with HSE06 for the band edges that are marked so", "program": "dft", "known_error": "In our tests on ten faces, ionisation energies were on average 0.4 eV off in HSE06 and 0.8 in r²SCAN, and up to 1.1 and 1.7 too low (MgO), and seven faces' affinities 0.3 and 0.4 eV off on average, and up to 0.9 and 1.2; the surface energy is untested."}, "notes": ["The band edges are the crystal's own, and leave out the face's states in the gap, which either side may hold.", "Layers, chains or molecules can stay where the learned potential left them, with forces under the limit, so the outer atoms' moves are unsure.", "The cut breaks no bond between nearest neighbours.", "The slab's two sides differ, so its energy and stress are their means, and any pair of numbers is in the order of the terminations.", "The slab is bare and stoichiometric. A learned potential (PET-OMat) chose its cut and starting positions, from which r²SCAN+rVV10 relaxed it, with its middle held. A reconstruction may have been missed.", "The values leave out spin–orbit coupling.", "The remaining notes are on the crystal's structure and ground state.", "Without spin–orbit coupling, a narrow gap in r²SCAN+rVV10 of a compound of Sb, Te, Hg or Tl can be too wide as well as too narrow."], "caution": "Some of these results are doubtful; see the notes after them.", "values": {"mean_surface_energy_J_per_m2": 0.24, "cleavage_energy_meV_per_A2": 29.9, "ionisation_energy_eV": [5.28, 5.16], "electron_affinity_eV": [4.57, 4.45], "ionisation_energy_hse06_eV": [5.09, 5.07], "electron_affinity_hse06_eV": [4.35, 4.32], "filled_surface_states_above_valence_top_eV": 0.59, "mean_tensile_surface_stress_averaged_over_directions_N_per_m": 0.0, "outer_atoms_move_out_from_slab_middle_A": [{"Hg": -0.19}, {"P": 0.01}]}, "structure": {"cell": {"a": 3.263, "c": 22.164}, "sites": [["Hg", "3a", 0, 0, 0], ["P", "3a", 0, 0, 0.1975], ["P", "3a", 0, 0, 0.4753]], "relaxed_in": "r²SCAN+rVV10", "starting_structure": "a calculated one from the Alexandria database", "slab": {"atoms": 9, "thickness_A": 22.2, "surface_cell": {"a": 3.26, "b": 3.26, "gamma": 120.0}}}, "ground_state": {"method": "r²SCAN+rVV10", "program": "dft", "energy_above_hull_meV_per_atom": 41, "magnetic_order": "none"}, "notes_on_the_results": {"notes": ["The slab has a gap of at most 0.2 eV, because its faces have states of their own or charge passes between them. Moments or a larger reconstruction could widen the gap and lower the energy.", "Another cut of this face gives 0.22 J/m², as the mean of its two sides.", "The remaining notes are on the crystal's structure and ground state.", "Another structure of this formula, one built by analogy with a form of CdP₂, in space group Pna2_1, lies 37 meV per atom below the crystal."]}, "run_times": {"this_property": ["The learned potential PET-OMat, first guess at the structure, which DFT may not use (3 atoms): 9 s on 4 vCPUs (AMD EPYC).", "The learned potential PET-OMat, screening and relaxations of candidate slabs (at most 128 atoms, 12 faces): 1.9 min on 16 vCPUs (AMD EPYC).", "r²SCAN+rVV10 single point, 9 runs: from 5 s (6 atoms, 25 k-points, cell with vacuum) to 11 s (9 atoms, 81 k-points, cell with vacuum) on 4 vCPUs (AMD EPYC), summing to 76 s.", "r²SCAN+rVV10 relaxation in a fixed cell, 4 runs (49 k-points, cell with vacuum): from 10 s (9 atoms, 2 steps) to 12 s (9 atoms, 4 steps) on 4 vCPUs (AMD EPYC), summing to 46 s.", "r²SCAN+rVV10 single point with band energies, 4 runs: from 6 s (3 atoms, 256 k-points, bands at 1 k-point) to 14 s (9 atoms, 81 k-points, bands at 19 k-points, cell with vacuum) on 4 vCPUs (AMD EPYC), summing to 41 s.", "HSE06 single point with band energies (3 atoms, 256 k-points, bands at 8 k-points): 17 s on 16 vCPUs (AMD EPYC).", "HSE06 single point, 2 runs (6 atoms, 25 k-points, cell with vacuum): 8 to 10 s each on 16 vCPUs (AMD EPYC).", "Together these used 51 vCPU-minutes.", "These runs were for 2 cuts of its faces together."]}}